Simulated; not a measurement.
{"formula": "CsNa2VSe4", "space_group": "I-42m", "property": "band gap", "method": {"name": "HSE06, without phonons or spin–orbit coupling, but for the values that name the coupling", "program": "dft", "known_error": "We have no test on such crystals, and in our tests on other compounds of early transition metals HSE06 was usually wider than the measured gap, mostly an edge of absorption, by 0.4 to 1.0 eV."}, "notes": ["Coordinates of k are in the reciprocal axes of the conventional cell."], "values": {"band_gap_eV": 1.96, "gap_type": "direct", "valence_top_at": "zone-boundary point k = (0, 0, 1)", "conduction_bottom_at": "zone-boundary point k = (0, 0, 1)", "least_direct_gap_eV": 1.96, "band_gap_with_spin_orbit_eV": 1.9}, "structure": {"cell": {"a": 7.45, "c": 8.94}, "sites": [["Cs", "2a", 0, 0, 0], ["Na", "4d", 0, 0.5, 0.25], ["V", "2b", 0, 0, 0.5], ["Se", "8i", 0.1775, 0.1775, 0.3542]], "relaxed_in": "r²SCAN+rVV10", "starting_structure": "a calculated one from the Alexandria database"}, "ground_state": {"method": "r²SCAN+rVV10", "program": "dft", "energy_above_hull_meV_per_atom": 40, "band_gap_eV": 1.26, "magnetic_order": "none"}, "notes_on_the_results": {"notes": ["The gap with spin–orbit coupling is HSE06's, less the 0.06 eV that the coupling takes from the gap in r²SCAN on this structure."]}, "run_times": {"this_property": ["HSE06 single point with band energies (8 atoms, 75 k-points, bands at 4 k-points): 32 s on 16 vCPUs (Intel Xeon).", "r²SCAN single point, 2 runs (8 atoms): 12 s (45 k-points) and 21 s (192 k-points) on 4 vCPUs (Intel Xeon).", "r²SCAN single point with band energies, 2 runs (8 atoms, 45 k-points): 12 s (bands at 37 k-points) and 13 s (bands at 3 k-points) on 4 vCPUs (Intel Xeon).", "r²SCAN+SOC single point with band energies (8 atoms, 45 k-points, with a search for the band edges over many further k-points): 39 s on 16 vCPUs (Intel Xeon).", "Together these used 23 vCPU-minutes.", "Of these, the runs added for a study of the band edges with spin–orbit coupling (methods run: r²SCAN, r²SCAN+SOC) used 14 vCPU-minutes.", "A calculation may also rest on runs that weren't added for it."]}}